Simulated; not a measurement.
{"formula": "ScNi2Sn", "space_group": "Fm-3m", "property": "phonon spectrum", "method": {"name": "harmonic phonons by finite displacements in r²SCAN", "program": "The DFT code for the forces and phonopy 4.13 for the interpolation, with our own scripts for the force constants and sums", "known_error": "In our tests on crystals that r²SCAN makes metals without moments, the entropy at 298 K was typically 2% from the measured one and at worst 13% too low (13 crystals), the highest optical frequency at Γ, without any longitudinal shift, typically 4% and at worst 14% (14), and the zone's boundary wasn't tested."}, "notes": ["The force constants are from frozen waves at 6 distinct wavevectors, on a superlattice that is at least 12 Å across.", "The electrons are smeared by 0.15 eV, which weakens any anomaly that comes from the Fermi surface.", "The sums over the modes are given whether or not the crystal survives to each temperature, and leave out anharmonicity, thermal expansion and the electrons' part.", "The k-points can move a metal's low modes far: in our tests a denser mesh raised one by half in one metal, and made a large imaginary one real in another.", "An instability that the Fermi surface causes between the calculated wavevectors could be missed, as could a weak one to a uniform strain.", "The Debye temperature is that of a Debye spectrum with the same mean frequency, and can lie far from the usual one, which rests on the sound waves.", "The dispersion's lines are in the reciprocal axes of the conventional cell, and run from Γ up to the wave that doubles the primitive cell. A point with * is interpolated, which is least sure for the lowest branches, and can make a real mode imaginary.", "The values leave out spin–orbit coupling."], "structure": {"cell": {"a": 6.21}, "sites": [["Sc", "4a", 0, 0, 0], ["Ni", "8c", 0.25, 0.25, 0.25], ["Sn", "4b", 0.5, 0.5, 0.5]], "relaxed_in": "r²SCAN", "starting_structure": "a measured one from the Crystallography Open Database"}, "values": {"has_imaginary_modes": false, "highest_frequency_cm-1": 258, "optical_frequencies_at_gamma_cm-1": [93, 93, 93, 179, 179, 179, 248, 248, 248], "frequencies_at_zone_boundary_cm-1": {"X": [76, 76, 122, 142, 143, 143, 143, 144, 144, 250, 250, 258], "L": [79, 79, 95, 95, 127, 136, 173, 175, 175, 238, 238, 248]}, "dispersion_cm-1": {"(ζ, 0, 0)": {"ζ = 0": [0, 0, 0, 93, 93, 93, 179, 179, 179, 248, 248, 248], "ζ = 1/4*": [41, 41, 63, 90, 90, 104, 177, 179, 179, 244, 248, 248], "ζ = 1/2": [78, 78, 86, 86, 109, 125, 164, 175, 175, 242, 248, 248], "ζ = 3/4*": [78, 78, 116, 116, 127, 139, 145, 163, 163, 249, 249, 251], "ζ = 1": [76, 76, 122, 142, 143, 143, 143, 144, 144, 250, 250, 258]}, "(ζ, ζ, 0)": {"ζ = 0": [0, 0, 0, 93, 93, 93, 179, 179, 179, 248, 248, 248], "ζ = 1/4*": [36, 58, 88, 97, 100, 102, 176, 177, 177, 243, 245, 248], "ζ = 1/2": [57, 86, 98, 117, 122, 145, 164, 168, 170, 238, 244, 252], "ζ = 3/4*": [69, 101, 109, 119, 137, 140, 148, 153, 172, 246, 249, 257], "ζ = 1": [76, 76, 122, 142, 143, 143, 143, 144, 144, 250, 250, 258]}, "(ζ, ζ, ζ)": {"ζ = 0": [0, 0, 0, 93, 93, 93, 179, 179, 179, 248, 248, 248], "ζ = 1/8*": [29, 29, 63, 94, 95, 95, 178, 179, 179, 246, 246, 248], "ζ = 1/4*": [54, 54, 97, 97, 98, 120, 171, 177, 177, 243, 243, 247], "ζ = 3/8*": [72, 72, 96, 96, 111, 151, 162, 176, 176, 239, 239, 247], "ζ = 1/2": [79, 79, 95, 95, 127, 136, 173, 175, 175, 238, 238, 248]}}, "density_of_states": {"bin_width_cm-1": 20, "percent_of_modes": [0, 0, 2, 8, 13, 10, 12, 12, 17, 1, 0, 3, 22]}, "mean_frequency_cm-1": 155, "mean_frequency_by_element_cm-1": {"Sc": 227, "Ni": 127, "Sn": 139}, "debye_temperature_of_the_mean_frequency_K": 297, "widest_gap_cm-1": 53, "branch_groups": [{"branches": 9, "range_cm-1": [0, 185], "kinetic_energy_percent": {"Ni": 64, "Sn": 31}}, {"branches": 3, "range_cm-1": [238, 258], "kinetic_energy_percent": {"Sc": 84}}], "zero_point_energy_meV_per_atom": 28.8, "vibrational_free_energy_meV_per_atom": {"50 K": 28, "100 K": 24, "200 K": 4, "298 K": -27, "600 K": -166, "1000 K": -410}, "vibrational_entropy_J_per_K_mol_atoms": {"50 K": 3.5, "100 K": 12.1, "200 K": 25.9, "298 K": 35.1, "600 K": 52.0, "1000 K": 64.7}, "isochoric_heat_capacity_J_per_K_mol_atoms": {"50 K": 7.9, "100 K": 16.7, "200 K": 22.3, "298 K": 23.7, "600 K": 24.6, "1000 K": 24.8}, "isochoric_specific_heat_at_298_K_J_per_g_K": 0.337, "mean_on_site_force_constant_N_per_m": {"Sc": 142, "Ni": 62, "Sn": 153}, "rms_displacement_along_one_axis_at_298_K_Å": {"Sc": 0.075, "Ni": 0.106, "Sn": 0.075}, "rms_displacement_along_one_axis_at_0_K_Å": {"Sc": 0.043, "Ni": 0.051, "Sn": 0.035}}, "ground_state": {"method": "r²SCAN", "program": "dft", "energy_above_hull_meV_per_atom": 5, "magnetic_order": "none"}, "notes_on_the_results": {"notes": ["The zone's boundary is listed only where a wave doubles the cell. The softest mode there has 71% of its kinetic energy on Ni and 28% on Sn, and moves the atoms mostly across the wavevector. Ni moves furthest."]}, "run_times": {"this_property": ["r²SCAN single point (4 atoms, 3,456 k-points): 10 s on 4 vCPUs (AMD EPYC).", "r²SCAN single point, 11 runs: from 27 s (4 atoms, 3,456 k-points) to 2.0 min (16 atoms, 864 k-points) on 16 vCPUs (AMD EPYC), summing to 14 min.", "phonopy, phonon spectrum and thermal properties from given force constants (4 atoms): 2 s on 4 vCPUs (AMD EPYC).", "phonopy, phonon density of states from given force constants (4 atoms): 3 s on 4 vCPUs (AMD EPYC).", "phonopy, phonon dispersion from given force constants (4 atoms): 1 s on 4 vCPUs (AMD EPYC).", "Together these used 3.7 vCPU-hours."]}}